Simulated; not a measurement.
{"series": "Capture at the levels of C_N–Hf_Al in wurtzite AlN", "what_changes": "the charge", "about": "These values are gathered from the members' own records, and the series may have further members that aren't given here. A pair of members is compared in the methods that have both. The methods disagree on it if two put it in opposite orders, each by more than any stated margin, and it's otherwise too close to tell if one is within that margin. Signs are counted likewise. A percentage is null where the mean size is within the margin. Agreement between methods doesn't show that they're right.", "quantities": [{"quantity": "the level above the valence band, in eV", "methods_and_checks": ["DFT, in supercells of 120 to 224 sites, with the screened hybrid HSE06, r²SCAN with 1/ε∞ of exact exchange (DD-r²SCAN), the middle-range hybrid HISS and plain r²SCAN. Each has its own band edges and its own curves, along the line between the two charges' minima. A small v is a vacancy. HSE06's levels passed their lab check, missing 55 measured ones, mostly in Si, Ge and GaN, by 0.13 eV on average (10% of the gap), while HISS's and r²SCAN's failed it. HSE06's differences within a host missed by 0.14 eV, nearly their own mean size, its only three in oxides were about 0.4 eV too shallow, and no gate oxide or silicon nitride was checked."], "members": [{"member": "(+3/+2)", "note": "+2 is never the stable charge. Its own record has further notes. It's outside the gap in r²SCAN.", "HSE06": 0.24, "DD-r²SCAN": 0.54, "HISS": 0.63, "r²SCAN": -0.68}, {"member": "(+1/0)", "DD-r²SCAN": 1.58, "HISS": 1.5, "r²SCAN": 0.57}]}, {"quantity": "the mean of the two charges' relaxation energies, in eV", "methods_and_checks": ["DFT, in supercells of 120 to 224 sites, with the screened hybrid HSE06, r²SCAN with 1/ε∞ of exact exchange (DD-r²SCAN), the middle-range hybrid HISS and plain r²SCAN. Each has its own band edges and its own curves, along the line between the two charges' minima. A small v is a vacancy. These missed their lab check: 20 in HSE06, mostly in GaN, were too large by 0.17 eV on average (53% of their mean), as an offset and not a factor, though changes within a host were good to 28%."], "members": [{"member": "(+3/+2)", "note": "+2 is never the stable charge. Its own record has further notes. HSE06's, DD-r²SCAN's, HISS's and r²SCAN's rest on an extended curve.", "HISS": 2.89}, {"member": "(+1/0)", "HSE06": 0.71, "DD-r²SCAN": 0.74, "HISS": 0.77, "r²SCAN": 0.67}]}, {"quantity": "the classical barrier to capturing a hole, in eV, where the level is in the gap and the curves give one under 2.5", "methods_and_checks": ["DFT, in supercells of 120 to 224 sites, with the screened hybrid HSE06, r²SCAN with 1/ε∞ of exact exchange (DD-r²SCAN), the middle-range hybrid HISS and plain r²SCAN. Each has its own band edges and its own curves, along the line between the two charges' minima. A small v is a vacancy. These missed their lab check: half of 16 in HSE06 were 0.12 to 2.3 eV where the measured activation energy is under 0.09, so a high one doesn't show that the real capture is slow."], "members": [{"member": "(+3/+2)", "note": "+2 is never the stable charge. Its own record has further notes."}, {"member": "(+1/0)", "note": "DD-r²SCAN's rests on an extended curve.", "HSE06": 0.04, "r²SCAN": 0.0}]}]}